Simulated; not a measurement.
{"material": "amorphous Ba₂Nb₂O₇ on GaN", "family": "amorphous insulators on GaN and silicon carbide", "design": {"channel": "GaN", "host": "Ba", "guest": "Nb", "share": 0.5, "nitrogen": 0}, "what": "one periodic stack of amorphous Ba₂Nb₂O₇ and GaN(0001), with two interfaces", "formula": "Ba18Ga120Nb18H18N120O72", "method": "Quenched from the melt with the learned potential PET-MAD, and partly relaxed in r²SCAN with the channel's inner planes held. The barriers use this stack's line-up, HSE06 edges for the channel, and dielectric-dependent PBE0 edges for the vibrating glass. The channel is two mirrored halves, whose backs are capped with hydrogen and face each other across a gap.", "check_against_measurements": {"summary": "Barriers for holes were compared with 18 photoemission values from three groups, mostly of simple oxides on GaN. A change of insulator within one group's values was 0.63 eV off, against 1.03 eV for predicting no change, but among the metal oxides alone it was hardly better than predicting no change. Barriers for electrons failed the same check (1.6 eV off, no better than no change), and oxynitrides, the interface's own dipole and the other properties are unchecked.", "properties": {"barrier for holes": {"bar": "missed, with an error in a change of 0.63 eV, where 0.5 was allowed and predicting no change gives 1.03", "least_change_taken_as_resolved": "0.65 eV"}}, "failed": {"barrier for electrons": "an error in a change of 1.63 eV, against a bar of 0.50 and 1.60 for predicting no change"}}, "known_limit": "Against 12 measured cases on GaN and SiC, ten of this method's conduction edges were within about 0.8 eV, as often high as low. MgO's was about 3 eV too low, and that of an oxide of Al and Ti 1.5 eV too high. So a change in the barrier for electrons between insulators was no better than predicting none.", "caveats": ["By our own rule, a cell is partly crystallised if its cations' strongest Bragg peak is over half a perfect crystal's. Glassy ones have 0.15 to 0.4 of it, and some lie between.", "The hybrid's gaps of these glasses can miss those of real films by about 2 eV either way. Silica's is 9.9 eV against a measured 8.9 (Afanas'ev and Stesmans, 2000), and MgO's barriers on GaN are 2.3 eV for holes and 0.1 for electrons, against a measured 1.2 and 2.8 (Supardan and colleagues, 2019)."], "quench_ps": 13.8, "partly_crystallised": false, "strongest_bragg_peak_of_the_cations": 0.22, "barriers_ev": {"electrons": 2.016, "holes": 0.823}, "r2scan_gap_at_one_k_point_ev": 1.964, "largest_force_left_ev_angstrom": 0.107, "structure_from_learned_potential": {"lattice_angstrom": [[9.567, 5.524, 0.0], [-9.567, 5.524, 0.0], [0.0, 0.0, 50.913]], "sites_fractional": [["Ga", 0.0033, 0.5007, 0.551], ["Ga", 0.1691, 0.8317, 0.5512], ["Ga", 0.9994, 0.0035, 0.5509], ["Ga", 0.1657, 0.3328, 0.5507], ["Ga", 0.3361, 0.6666, 0.5504], ["Ga", 0.3323, 0.1703, 0.5554], ["Ga", 0.5054, 0.5006, 0.5537], ["Ga", 0.6682, 0.8374, 0.551], ["Ga", 0.5014, 0.0017, 0.5512], ["Ga", 0.6623, 0.3311, 0.5513], ["Ga", 0.8338, 0.6693, 0.5431], ["Ga", 0.8335, 0.1686, 0.5501], ["N", 0.1682, 0.6659, 0.538], ["N", 0.333, 0.0021, 0.54], ["N", 0.1664, 0.1665, 0.5389], ["N", 0.3369, 0.4993, 0.5394], ["N", 0.5011, 0.8346, 0.5382], ["N", 0.4984, 0.3326, 0.5391], ["N", 0.6674, 0.6707, 0.5379], ["N", 0.833, 0.0018, 0.5379], ["N", 0.6669, 0.1682, 0.538], ["N", 0.8335, 0.5001, 0.5392], ["N", 0.0035, 0.8363, 0.5385], ["N", 0.9997, 0.3349, 0.5378], ["Ga", 0.1672, 0.6666, 0.4999], ["Ga", 0.334, 0.0017, 0.5011], ["Ga", 0.1678, 0.1671, 0.5006], ["Ga", 0.334, 0.4996, 0.5007], ["Ga", 0.5001, 0.8339, 0.5001], ["Ga", 0.4988, 0.3326, 0.501], ["Ga", 0.6637, 0.6667, 0.4993], ["Ga", 0.8332, 0.0003, 0.4999], ["Ga", 0.6665, 0.1665, 0.5], ["Ga", 0.8331, 0.4973, 0.4995], ["Ga", 0.003, 0.8362, 0.4993], ["Ga", 0.0002, 0.3332, 0.4998], ["N", 0.0, 0.5, 0.4875], ["N", 0.1667, 0.8333, 0.4875], ["N", 0.0, 0.0, 0.4875], ["N", 0.1667, 0.3333, 0.4875], ["N", 0.3333, 0.6667, 0.4875], ["N", 0.3333, 0.1667, 0.4875], ["N", 0.5, 0.5, 0.4875], ["N", 0.6667, 0.8333, 0.4875], ["N", 0.5, 0.0, 0.4875], ["N", 0.6667, 0.3333, 0.4875], ["N", 0.8333, 0.6667, 0.4875], ["N", 0.8333, 0.1667, 0.4875], ["Ga", 0.0, 0.5, 0.4491], ["Ga", 0.1667, 0.8333, 0.4491], ["Ga", 0.0, 0.0, 0.4491], ["Ga", 0.1667, 0.3333, 0.4491], ["Ga", 0.3333, 0.6667, 0.4491], ["Ga", 0.3333, 0.1667, 0.4491], ["Ga", 0.5, 0.5, 0.4491], ["Ga", 0.6667, 0.8333, 0.4491], ["Ga", 0.5, 0.0, 0.4491], ["Ga", 0.6667, 0.3333, 0.4491], ["Ga", 0.8333, 0.6667, 0.4491], ["Ga", 0.8333, 0.1667, 0.4491], ["N", 0.1667, 0.6667, 0.4365], ["N", 0.3333, 1.0, 0.4365], ["N", 0.1667, 0.1667, 0.4365], ["N", 0.3333, 0.5, 0.4365], ["N", 0.5, 0.8333, 0.4365], ["N", 0.5, 0.3333, 0.4365], ["N", 0.6667, 0.6667, 0.4365], ["N", 0.8333, 1.0, 0.4365], ["N", 0.6667, 0.1667, 0.4365], ["N", 0.8333, 0.5, 0.4365], ["N", 0.0, 0.8333, 0.4365], ["N", 1.0, 0.3333, 0.4365], ["Ga", 0.1667, 0.6667, 0.3981], ["Ga", 0.3333, 1.0, 0.3981], ["Ga", 0.1667, 0.1667, 0.3981], ["Ga", 0.3333, 0.5, 0.3981], ["Ga", 0.5, 0.8333, 0.3981], ["Ga", 0.5, 0.3333, 0.3981], ["Ga", 0.6667, 0.6667, 0.3981], ["Ga", 0.8333, 1.0, 0.3981], ["Ga", 0.6667, 0.1667, 0.3981], ["Ga", 0.8333, 0.5, 0.3981], ["Ga", 0.0, 0.8333, 0.3981], ["Ga", 1.0, 0.3333, 0.3981], ["N", 0.0, 0.5, 0.3855], ["N", 0.1667, 0.8333, 0.3855], ["N", 0.0, 0.0, 0.3855], ["N", 0.1667, 0.3333, 0.3855], ["N", 0.3333, 0.6667, 0.3855], ["N", 0.3333, 0.1667, 0.3855], ["N", 0.5, 0.5, 0.3855], ["N", 0.6667, 0.8333, 0.3855], ["N", 0.5, 0.0, 0.3855], ["N", 0.6667, 0.3333, 0.3855], ["N", 0.8333, 0.6667, 0.3855], ["N", 0.8333, 0.1667, 0.3855], ["Ga", 0.0, 0.5, 0.347], ["Ga", 0.1667, 0.8333, 0.347], ["Ga", 0.0, 0.0, 0.347], ["Ga", 0.1667, 0.3333, 0.347], ["Ga", 0.3333, 0.6667, 0.347], ["Ga", 0.3333, 0.1667, 0.347], ["Ga", 0.5, 0.5, 0.347], ["Ga", 0.6667, 0.8333, 0.347], ["Ga", 0.5, 0.0, 0.347], ["Ga", 0.6667, 0.3333, 0.347], ["Ga", 0.8333, 0.6667, 0.347], ["Ga", 0.8333, 0.1667, 0.347], ["N", 0.1667, 0.6667, 0.3345], ["N", 0.3333, 1.0, 0.3345], ["N", 0.1667, 0.1667, 0.3345], ["N", 0.3333, 0.5, 0.3345], ["N", 0.5, 0.8333, 0.3345], ["N", 0.5, 0.3333, 0.3345], ["N", 0.6667, 0.6667, 0.3345], ["N", 0.8333, 1.0, 0.3345], ["N", 0.6667, 0.1667, 0.3345], ["N", 0.8333, 0.5, 0.3345], ["N", 0.0, 0.8333, 0.3345], ["N", 1.0, 0.3333, 0.3345], ["H", 0.3333, 1.0, 0.3144], ["H", 0.1667, 0.1667, 0.3144], ["H", 0.3333, 0.5, 0.3144], ["H", 0.5, 0.8333, 0.3144], ["H", 0.6667, 0.6667, 0.3144], ["H", 0.6667, 0.1667, 0.3144], ["H", 0.8333, 0.5, 0.3144], ["H", 0.0, 0.8333, 0.3144], ["H", 1.0, 0.3333, 0.3144], ["Ga", 0.9981, 0.4951, 0.0008], ["Ga", 0.1619, 0.8261, 0.0008], ["Ga", 0.004, 0.9939, 0.0007], ["Ga", 0.1666, 0.3283, 0.0062], ["Ga", 0.3329, 0.6664, 0.0005], ["Ga", 0.3529, 0.1579, 0.9992], ["Ga", 0.501, 0.5055, 0.9956], ["Ga", 0.6713, 0.8543, 0.0017], ["Ga", 0.496, 0.0098, 0.9989], ["Ga", 0.6659, 0.3339, 0.9986], ["Ga", 0.8322, 0.6657, 0.9987], ["Ga", 0.8135, 0.1407, 0.9997], ["N", 0.1637, 0.6591, 0.0131], ["N", 0.3233, 0.9871, 0.0151], ["N", 0.1774, 0.1639, 0.0102], ["N", 0.3323, 0.4988, 0.0124], ["N", 0.4954, 0.8374, 0.0123], ["N", 0.5023, 0.3397, 0.0111], ["N", 0.6668, 0.6753, 0.0102], ["N", 0.8464, 0.0016, 0.0151], ["N", 0.6669, 0.17, 0.0127], ["N", 0.8331, 0.4997, 0.0125], ["N", 0.997, 0.8266, 0.0134], ["N", 0.9915, 0.32, 0.0104], ["Ga", 0.1667, 0.6665, 0.0511], ["Ga", 0.3323, 0.9981, 0.0519], ["Ga", 0.1683, 0.1639, 0.051], ["Ga", 0.3359, 0.502, 0.0512], ["Ga", 0.4991, 0.8346, 0.0508], ["Ga", 0.5008, 0.335, 0.0499], ["Ga", 0.6671, 0.6677, 0.0497], ["Ga", 0.8351, 0.0003, 0.0523], ["Ga", 0.6663, 0.1674, 0.0508], ["Ga", 0.8327, 0.5002, 0.0507], ["Ga", 0.9994, 0.8316, 0.0511], ["Ga", 0.9969, 0.3314, 0.051], ["N", 0.0, 0.5, 0.0636], ["N", 0.1667, 0.8333, 0.0636], ["N", 0.0, 0.0, 0.0636], ["N", 0.1667, 0.3333, 0.0636], ["N", 0.3333, 0.6667, 0.0636], ["N", 0.3333, 0.1667, 0.0636], ["N", 0.5, 0.5, 0.0636], ["N", 0.6667, 0.8333, 0.0636], ["N", 0.5, 0.0, 0.0636], ["N", 0.6667, 0.3333, 0.0636], ["N", 0.8333, 0.6667, 0.0636], ["N", 0.8333, 0.1667, 0.0636], ["Ga", 0.0, 0.5, 0.102], ["Ga", 0.1667, 0.8333, 0.102], ["Ga", 0.0, 0.0, 0.102], ["Ga", 0.1667, 0.3333, 0.102], ["Ga", 0.3333, 0.6667, 0.102], ["Ga", 0.3333, 0.1667, 0.102], ["Ga", 0.5, 0.5, 0.102], ["Ga", 0.6667, 0.8333, 0.102], ["Ga", 0.5, 0.0, 0.102], ["Ga", 0.6667, 0.3333, 0.102], ["Ga", 0.8333, 0.6667, 0.102], ["Ga", 0.8333, 0.1667, 0.102], ["N", 0.1667, 0.6667, 0.1146], ["N", 0.3333, 1.0, 0.1146], ["N", 0.1667, 0.1667, 0.1146], ["N", 0.3333, 0.5, 0.1146], ["N", 0.5, 0.8333, 0.1146], ["N", 0.5, 0.3333, 0.1146], ["N", 0.6667, 0.6667, 0.1146], ["N", 0.8333, 1.0, 0.1146], ["N", 0.6667, 0.1667, 0.1146], ["N", 0.8333, 0.5, 0.1146], ["N", 0.0, 0.8333, 0.1146], ["N", 1.0, 0.3333, 0.1146], ["Ga", 0.1667, 0.6667, 0.153], ["Ga", 0.3333, 1.0, 0.153], ["Ga", 0.1667, 0.1667, 0.153], ["Ga", 0.3333, 0.5, 0.153], ["Ga", 0.5, 0.8333, 0.153], ["Ga", 0.5, 0.3333, 0.153], ["Ga", 0.6667, 0.6667, 0.153], ["Ga", 0.8333, 1.0, 0.153], ["Ga", 0.6667, 0.1667, 0.153], ["Ga", 0.8333, 0.5, 0.153], ["Ga", 0.0, 0.8333, 0.153], ["Ga", 1.0, 0.3333, 0.153], ["N", 0.0, 0.5, 0.1656], ["N", 0.1667, 0.8333, 0.1656], ["N", 0.0, 0.0, 0.1656], ["N", 0.1667, 0.3333, 0.1656], ["N", 0.3333, 0.6667, 0.1656], ["N", 0.3333, 0.1667, 0.1656], ["N", 0.5, 0.5, 0.1656], ["N", 0.6667, 0.8333, 0.1656], ["N", 0.5, 0.0, 0.1656], ["N", 0.6667, 0.3333, 0.1656], ["N", 0.8333, 0.6667, 0.1656], ["N", 0.8333, 0.1667, 0.1656], ["Ga", 0.0, 0.5, 0.204], ["Ga", 0.1667, 0.8333, 0.204], ["Ga", 0.0, 0.0, 0.204], ["Ga", 0.1667, 0.3333, 0.204], ["Ga", 0.3333, 0.6667, 0.204], ["Ga", 0.3333, 0.1667, 0.204], ["Ga", 0.5, 0.5, 0.204], ["Ga", 0.6667, 0.8333, 0.204], ["Ga", 0.5, 0.0, 0.204], ["Ga", 0.6667, 0.3333, 0.204], ["Ga", 0.8333, 0.6667, 0.204], ["Ga", 0.8333, 0.1667, 0.204], ["N", 0.1667, 0.6667, 0.2166], ["N", 0.3333, 1.0, 0.2166], ["N", 0.1667, 0.1667, 0.2166], ["N", 0.3333, 0.5, 0.2166], ["N", 0.5, 0.8333, 0.2166], ["N", 0.5, 0.3333, 0.2166], ["N", 0.6667, 0.6667, 0.2166], ["N", 0.8333, 1.0, 0.2166], ["N", 0.6667, 0.1667, 0.2166], ["N", 0.8333, 0.5, 0.2166], ["N", 0.0, 0.8333, 0.2166], ["N", 1.0, 0.3333, 0.2166], ["H", 0.3333, 1.0, 0.2367], ["H", 0.1667, 0.1667, 0.2367], ["H", 0.3333, 0.5, 0.2367], ["H", 0.5, 0.8333, 0.2367], ["H", 0.6667, 0.6667, 0.2367], ["H", 0.6667, 0.1667, 0.2367], ["H", 0.8333, 0.5, 0.2367], ["H", 0.0, 0.8333, 0.2367], ["H", 1.0, 0.3333, 0.2367], ["O", 0.9917, 0.9634, 0.9651], ["O", 0.3946, 0.8263, 0.859], ["O", 0.8907, 0.0446, 0.8484], ["Ba", 0.6351, 0.0597, 0.6775], ["Nb", 0.4981, 0.8136, 0.6115], ["Nb", 0.1589, 0.6658, 0.611], ["O", 0.5009, 0.4392, 0.7093], ["O", 0.1085, 0.1584, 0.7209], ["Ba", 0.3284, 0.4577, 0.9223], ["Ba", 0.8935, 0.1767, 0.8959], ["Nb", 0.6465, 0.4461, 0.6899], ["O", 0.5047, 0.6912, 0.6323], ["O", 0.3428, 0.8576, 0.9227], ["O", 0.217, 0.8738, 0.7507], ["O", 0.0427, 0.6745, 0.6349], ["O", 0.3534, 0.0455, 0.8783], ["O", 0.849, 0.6593, 0.9619], ["O", 0.8369, 0.1749, 0.5867], ["O", 0.1734, 0.6409, 0.7144], ["Nb", 0.0696, 0.1812, 0.6864], ["Ba", 0.3664, 0.4059, 0.6214], ["O", 0.8788, 0.0971, 0.6842], ["O", 0.6317, 0.4879, 0.6551], ["Ba", 0.5394, 0.522, 0.8369], ["Ba", 0.4978, 0.846, 0.7963], ["Ba", 0.0068, 0.4978, 0.6753], ["O", 0.6682, 0.8488, 0.5876], ["O", 0.7098, 0.3701, 0.9631], ["O", 0.8279, 0.5438, 0.7038], ["O", 0.1259, 0.2044, 0.9117], ["O", 0.1757, 0.5769, 0.9154], ["O", 0.375, 0.9908, 0.8183], ["Nb", 0.6801, 0.2445, 0.7647], ["Nb", 0.8681, 0.4908, 0.9427], ["Ba", 0.6185, 0.7887, 0.9379], ["O", 0.961, 0.9774, 0.5862], ["O", 0.766, 0.4102, 0.7835], ["O", 0.4946, 0.1805, 0.7553], ["Nb", 0.6525, 0.1736, 0.6099], ["Ba", 0.1665, 0.7712, 0.8792], ["O", 0.1471, 0.8114, 0.9647], ["O", 0.4542, 0.1146, 0.9735], ["O", 0.4901, 0.53, 0.9612], ["O", 0.1583, 0.5145, 0.7709], ["O", 0.2665, 0.3141, 0.8223], ["Nb", 0.8407, 0.9818, 0.612], ["O", 0.1688, 0.1309, 0.8617], ["O", 0.0019, 0.6709, 0.9239], ["O", 0.6964, 0.1247, 0.7879], ["Nb", 0.3089, 0.8144, 0.7282], ["O", 0.0103, 0.4949, 0.9636], ["O", 0.1473, 0.3747, 0.6847], ["O", 0.5499, 0.522, 0.5877], ["O", 0.3469, 0.6836, 0.5868], ["Nb", 0.2246, 0.1283, 0.8965], ["O", 0.1361, 0.3307, 0.5864], ["Ba", 0.311, 0.4932, 0.7256], ["O", 0.528, 0.1481, 0.6348], ["O", 0.8489, 0.8276, 0.9192], ["O", 0.1366, 0.4859, 0.6291], ["Nb", 0.4697, 0.0868, 0.8482], ["Nb", 0.838, 0.8926, 0.8216], ["O", 0.331, 0.6772, 0.9642], ["O", 0.6439, 0.9605, 0.9002], ["Ba", 0.8191, 0.3045, 0.8274], ["O", 0.2608, 0.3263, 0.7666], ["O", 0.1853, 0.1317, 0.6669], ["O", 0.3172, 0.179, 0.5903], ["Nb", 0.2289, 0.4252, 0.7919], ["Nb", 0.2151, 0.7091, 0.941], ["O", 0.4361, 0.7791, 0.7445], ["O", 0.3961, 0.2682, 0.9075], ["O", 0.6655, 0.9923, 0.6268], ["O", 0.8136, 0.2743, 0.7396], ["Ba", 0.9262, 0.1218, 0.7621], ["O", 0.8285, 0.7273, 0.8285], ["O", 0.5489, 0.2732, 0.8392], ["O", 0.5067, 0.6729, 0.8877], ["O", 0.5244, 0.0092, 0.5873], ["O", 0.3975, 0.5772, 0.8035], ["O", 0.8182, 0.3671, 0.9157], ["O", 0.1488, 0.7943, 0.5869], ["Ba", 0.7713, 0.5993, 0.6159], ["O", 0.698, 0.9944, 0.9742], ["O", 0.634, 0.0808, 0.8533], ["O", 0.9811, 0.1623, 0.6282], ["Ba", 0.2766, 0.1003, 0.7875], ["O", 0.0435, 0.3179, 0.8569], ["Nb", 0.0787, 0.2005, 0.8366], ["Ba", 0.2397, 0.0096, 0.6264], ["Ba", 0.3478, 0.1491, 0.7125], ["O", 0.7578, 0.8924, 0.7899], ["O", 0.0316, 0.2852, 0.8049], ["Ba", 0.5288, 0.1361, 0.9257], ["O", 0.0153, 0.502, 0.5875], ["O", 0.5995, 0.262, 0.6905], ["O", 0.8417, 0.8564, 0.633], ["O", 0.3327, 0.8094, 0.6279], ["O", 0.6679, 0.3163, 0.5874], ["O", 0.1405, 0.9519, 0.9151], ["O", 0.393, 0.9437, 0.7015], ["Ba", 0.9696, 0.5708, 0.7505], ["Nb", 0.9841, 0.8364, 0.9396], ["O", 0.0284, 0.0318, 0.8093], ["Nb", 0.0, 0.3234, 0.6104], ["Nb", 0.5583, 0.8418, 0.871], ["O", 0.6397, 0.8161, 0.8398], ["O", 0.8304, 0.3027, 0.6291]]}, "structure_after_r2scan": {"lattice_angstrom": [[9.567, 5.524, 0.0], [-9.567, 5.524, 0.0], [0.0, 0.0, 50.913]], "sites_fractional": [["Ga", 0.0035, 0.5016, 0.5509], ["Ga", 0.1696, 0.833, 0.551], ["Ga", 0.999, 0.004, 0.5513], ["Ga", 0.1657, 0.3335, 0.551], ["Ga", 0.3362, 0.6677, 0.5508], ["Ga", 0.3321, 0.1708, 0.5553], ["Ga", 0.5045, 0.5006, 0.5535], ["Ga", 0.6682, 0.8383, 0.5513], ["Ga", 0.5016, 0.0026, 0.5515], ["Ga", 0.6622, 0.3309, 0.5515], ["Ga", 0.8341, 0.6699, 0.5433], ["Ga", 0.8334, 0.1692, 0.5504], ["N", 0.1686, 0.6668, 0.538], ["N", 0.3337, 0.003, 0.5399], ["N", 0.1658, 0.1671, 0.5389], ["N", 0.3363, 0.5002, 0.5394], ["N", 0.5013, 0.8355, 0.5384], ["N", 0.4989, 0.3332, 0.539], ["N", 0.6676, 0.6716, 0.5381], ["N", 0.8328, 0.0025, 0.538], ["N", 0.6671, 0.1685, 0.538], ["N", 0.8335, 0.5004, 0.5391], ["N", 0.0036, 0.8374, 0.5385], ["N", 0.9998, 0.3355, 0.5379], ["Ga", 0.1674, 0.6667, 0.5001], ["Ga", 0.3343, 0.002, 0.5012], ["Ga", 0.1676, 0.1672, 0.5008], ["Ga", 0.3338, 0.4998, 0.5009], ["Ga", 0.5001, 0.8341, 0.5003], ["Ga", 0.4987, 0.3326, 0.5011], ["Ga", 0.6638, 0.667, 0.4995], ["Ga", 0.8331, 0.0004, 0.5001], ["Ga", 0.6665, 0.1664, 0.5002], ["Ga", 0.8331, 0.4973, 0.4997], ["Ga", 0.003, 0.8365, 0.4995], ["Ga", 0.0002, 0.3331, 0.5], ["N", 0.0, 0.5, 0.4875], ["N", 0.1667, 0.8333, 0.4875], ["N", 0.0, 0.0, 0.4875], ["N", 0.1667, 0.3333, 0.4875], ["N", 0.3333, 0.6667, 0.4875], ["N", 0.3333, 0.1667, 0.4875], ["N", 0.5, 0.5, 0.4875], ["N", 0.6667, 0.8333, 0.4875], ["N", 0.5, 0.0, 0.4875], ["N", 0.6667, 0.3333, 0.4875], ["N", 0.8333, 0.6667, 0.4875], ["N", 0.8333, 0.1667, 0.4875], ["Ga", 0.0, 0.5, 0.4491], ["Ga", 0.1667, 0.8333, 0.4491], ["Ga", 0.0, 0.0, 0.4491], ["Ga", 0.1667, 0.3333, 0.4491], ["Ga", 0.3333, 0.6667, 0.4491], ["Ga", 0.3333, 0.1667, 0.4491], ["Ga", 0.5, 0.5, 0.4491], ["Ga", 0.6667, 0.8333, 0.4491], ["Ga", 0.5, 0.0, 0.4491], ["Ga", 0.6667, 0.3333, 0.4491], ["Ga", 0.8333, 0.6667, 0.4491], ["Ga", 0.8333, 0.1667, 0.4491], ["N", 0.1667, 0.6667, 0.4365], ["N", 0.3333, 1.0, 0.4365], ["N", 0.1667, 0.1667, 0.4365], ["N", 0.3333, 0.5, 0.4365], ["N", 0.5, 0.8333, 0.4365], ["N", 0.5, 0.3333, 0.4365], ["N", 0.6667, 0.6667, 0.4365], ["N", 0.8333, 1.0, 0.4365], ["N", 0.6667, 0.1667, 0.4365], ["N", 0.8333, 0.5, 0.4365], ["N", 0.0, 0.8333, 0.4365], ["N", 1.0, 0.3333, 0.4365], ["Ga", 0.1667, 0.6667, 0.3981], ["Ga", 0.3333, 1.0, 0.3981], ["Ga", 0.1667, 0.1667, 0.3981], ["Ga", 0.3333, 0.5, 0.3981], ["Ga", 0.5, 0.8333, 0.3981], ["Ga", 0.5, 0.3333, 0.3981], ["Ga", 0.6667, 0.6667, 0.3981], ["Ga", 0.8333, 1.0, 0.3981], ["Ga", 0.6667, 0.1667, 0.3981], ["Ga", 0.8333, 0.5, 0.3981], ["Ga", 0.0, 0.8333, 0.3981], ["Ga", 1.0, 0.3333, 0.3981], ["N", 0.0, 0.5, 0.3855], ["N", 0.1667, 0.8333, 0.3855], ["N", 0.0, 0.0, 0.3855], ["N", 0.1667, 0.3333, 0.3855], ["N", 0.3333, 0.6667, 0.3855], ["N", 0.3333, 0.1667, 0.3855], ["N", 0.5, 0.5, 0.3855], ["N", 0.6667, 0.8333, 0.3855], ["N", 0.5, 0.0, 0.3855], ["N", 0.6667, 0.3333, 0.3855], ["N", 0.8333, 0.6667, 0.3855], ["N", 0.8333, 0.1667, 0.3855], ["Ga", 0.0, 0.5, 0.347], ["Ga", 0.1667, 0.8333, 0.347], ["Ga", 0.0, 0.0, 0.347], ["Ga", 0.1667, 0.3333, 0.347], ["Ga", 0.3333, 0.6667, 0.347], ["Ga", 0.3333, 0.1667, 0.347], ["Ga", 0.5, 0.5, 0.347], ["Ga", 0.6667, 0.8333, 0.347], ["Ga", 0.5, 0.0, 0.347], ["Ga", 0.6667, 0.3333, 0.347], ["Ga", 0.8333, 0.6667, 0.347], ["Ga", 0.8333, 0.1667, 0.347], ["N", 0.1667, 0.6667, 0.3345], ["N", 0.3333, 1.0, 0.3345], ["N", 0.1667, 0.1667, 0.3345], ["N", 0.3333, 0.5, 0.3345], ["N", 0.5, 0.8333, 0.3345], ["N", 0.5, 0.3333, 0.3345], ["N", 0.6667, 0.6667, 0.3345], ["N", 0.8333, 1.0, 0.3345], ["N", 0.6667, 0.1667, 0.3345], ["N", 0.8333, 0.5, 0.3345], ["N", 0.0, 0.8333, 0.3345], ["N", 1.0, 0.3333, 0.3345], ["H", 0.3333, 1.0, 0.3144], ["H", 0.1667, 0.1667, 0.3144], ["H", 0.3333, 0.5, 0.3144], ["H", 0.5, 0.8333, 0.3144], ["H", 0.6667, 0.6667, 0.3144], ["H", 0.6667, 0.1667, 0.3144], ["H", 0.8333, 0.5, 0.3144], ["H", 0.0, 0.8333, 0.3144], ["H", 1.0, 0.3333, 0.3144], ["Ga", 0.9982, 0.4959, 0.0004], ["Ga", 0.1624, 0.8274, 0.0008], ["Ga", 0.0025, 0.9937, 0.0005], ["Ga", 0.1671, 0.3289, 0.0057], ["Ga", 0.3321, 0.6667, 0.0003], ["Ga", 0.3532, 0.1579, 0.9989], ["Ga", 0.5004, 0.5049, 0.9956], ["Ga", 0.6705, 0.8536, 0.0014], ["Ga", 0.4978, 0.0102, 0.9981], ["Ga", 0.6664, 0.3344, 0.9986], ["Ga", 0.8324, 0.6657, 0.9986], ["Ga", 0.8134, 0.1416, 0.9995], ["N", 0.1635, 0.6598, 0.013], ["N", 0.3252, 0.9878, 0.0149], ["N", 0.1768, 0.1639, 0.01], ["N", 0.332, 0.4994, 0.0124], ["N", 0.495, 0.8368, 0.0123], ["N", 0.5026, 0.3394, 0.0112], ["N", 0.667, 0.6753, 0.0102], ["N", 0.8452, 0.0016, 0.015], ["N", 0.6666, 0.1701, 0.0128], ["N", 0.8339, 0.5003, 0.0125], ["N", 0.9971, 0.8273, 0.0133], ["N", 0.9921, 0.3208, 0.0103], ["Ga", 0.1666, 0.6667, 0.051], ["Ga", 0.3325, 0.9981, 0.0517], ["Ga", 0.1685, 0.1639, 0.0507], ["Ga", 0.3358, 0.5021, 0.0511], ["Ga", 0.4989, 0.8348, 0.0507], ["Ga", 0.5008, 0.335, 0.0498], ["Ga", 0.6671, 0.6679, 0.0496], ["Ga", 0.8349, 0.0002, 0.0521], ["Ga", 0.6659, 0.1673, 0.0508], ["Ga", 0.8328, 0.5003, 0.0506], ["Ga", 0.9993, 0.8316, 0.051], ["Ga", 0.9967, 0.3314, 0.0508], ["N", 0.0, 0.5, 0.0636], ["N", 0.1667, 0.8333, 0.0636], ["N", 0.0, 0.0, 0.0636], ["N", 0.1667, 0.3333, 0.0636], ["N", 0.3333, 0.6667, 0.0636], ["N", 0.3333, 0.1667, 0.0636], ["N", 0.5, 0.5, 0.0636], ["N", 0.6667, 0.8333, 0.0636], ["N", 0.5, 0.0, 0.0636], ["N", 0.6667, 0.3333, 0.0636], ["N", 0.8333, 0.6667, 0.0636], ["N", 0.8333, 0.1667, 0.0636], ["Ga", 0.0, 0.5, 0.102], ["Ga", 0.1667, 0.8333, 0.102], ["Ga", 0.0, 0.0, 0.102], ["Ga", 0.1667, 0.3333, 0.102], ["Ga", 0.3333, 0.6667, 0.102], ["Ga", 0.3333, 0.1667, 0.102], ["Ga", 0.5, 0.5, 0.102], ["Ga", 0.6667, 0.8333, 0.102], ["Ga", 0.5, 0.0, 0.102], ["Ga", 0.6667, 0.3333, 0.102], ["Ga", 0.8333, 0.6667, 0.102], ["Ga", 0.8333, 0.1667, 0.102], ["N", 0.1667, 0.6667, 0.1146], ["N", 0.3333, 1.0, 0.1146], ["N", 0.1667, 0.1667, 0.1146], ["N", 0.3333, 0.5, 0.1146], ["N", 0.5, 0.8333, 0.1146], ["N", 0.5, 0.3333, 0.1146], ["N", 0.6667, 0.6667, 0.1146], ["N", 0.8333, 1.0, 0.1146], ["N", 0.6667, 0.1667, 0.1146], ["N", 0.8333, 0.5, 0.1146], ["N", 0.0, 0.8333, 0.1146], ["N", 1.0, 0.3333, 0.1146], ["Ga", 0.1667, 0.6667, 0.153], ["Ga", 0.3333, 1.0, 0.153], ["Ga", 0.1667, 0.1667, 0.153], ["Ga", 0.3333, 0.5, 0.153], ["Ga", 0.5, 0.8333, 0.153], ["Ga", 0.5, 0.3333, 0.153], ["Ga", 0.6667, 0.6667, 0.153], ["Ga", 0.8333, 1.0, 0.153], ["Ga", 0.6667, 0.1667, 0.153], ["Ga", 0.8333, 0.5, 0.153], ["Ga", 0.0, 0.8333, 0.153], ["Ga", 1.0, 0.3333, 0.153], ["N", 0.0, 0.5, 0.1656], ["N", 0.1667, 0.8333, 0.1656], ["N", 0.0, 0.0, 0.1656], ["N", 0.1667, 0.3333, 0.1656], ["N", 0.3333, 0.6667, 0.1656], ["N", 0.3333, 0.1667, 0.1656], ["N", 0.5, 0.5, 0.1656], ["N", 0.6667, 0.8333, 0.1656], ["N", 0.5, 0.0, 0.1656], ["N", 0.6667, 0.3333, 0.1656], ["N", 0.8333, 0.6667, 0.1656], ["N", 0.8333, 0.1667, 0.1656], ["Ga", 0.0, 0.5, 0.204], ["Ga", 0.1667, 0.8333, 0.204], ["Ga", 0.0, 0.0, 0.204], ["Ga", 0.1667, 0.3333, 0.204], ["Ga", 0.3333, 0.6667, 0.204], ["Ga", 0.3333, 0.1667, 0.204], ["Ga", 0.5, 0.5, 0.204], ["Ga", 0.6667, 0.8333, 0.204], ["Ga", 0.5, 0.0, 0.204], ["Ga", 0.6667, 0.3333, 0.204], ["Ga", 0.8333, 0.6667, 0.204], ["Ga", 0.8333, 0.1667, 0.204], ["N", 0.1667, 0.6667, 0.2166], ["N", 0.3333, 1.0, 0.2166], ["N", 0.1667, 0.1667, 0.2166], ["N", 0.3333, 0.5, 0.2166], ["N", 0.5, 0.8333, 0.2166], ["N", 0.5, 0.3333, 0.2166], ["N", 0.6667, 0.6667, 0.2166], ["N", 0.8333, 1.0, 0.2166], ["N", 0.6667, 0.1667, 0.2166], ["N", 0.8333, 0.5, 0.2166], ["N", 0.0, 0.8333, 0.2166], ["N", 1.0, 0.3333, 0.2166], ["H", 0.3333, 1.0, 0.2367], ["H", 0.1667, 0.1667, 0.2367], ["H", 0.3333, 0.5, 0.2367], ["H", 0.5, 0.8333, 0.2367], ["H", 0.6667, 0.6667, 0.2367], ["H", 0.6667, 0.1667, 0.2367], ["H", 0.8333, 0.5, 0.2367], ["H", 0.0, 0.8333, 0.2367], ["H", 1.0, 0.3333, 0.2367], ["O", 0.9859, 0.9636, 0.9651], ["O", 0.3845, 0.8233, 0.8599], ["O", 0.8637, 0.017, 0.8447], ["Ba", 0.6222, 0.0601, 0.6807], ["Nb", 0.4992, 0.8174, 0.6119], ["Nb", 0.1603, 0.6704, 0.6106], ["O", 0.4858, 0.4493, 0.7068], ["O", 0.0776, 0.1394, 0.7173], ["Ba", 0.3228, 0.4569, 0.9224], ["Ba", 0.8869, 0.1761, 0.8908], ["Nb", 0.6349, 0.452, 0.6896], ["O", 0.504, 0.6925, 0.6323], ["O", 0.3433, 0.8629, 0.9233], ["O", 0.1794, 0.8547, 0.7504], ["O", 0.0425, 0.6819, 0.6338], ["O", 0.3394, 0.0438, 0.8762], ["O", 0.8469, 0.6576, 0.9621], ["O", 0.8376, 0.1781, 0.5868], ["O", 0.1511, 0.6439, 0.7125], ["Nb", 0.0446, 0.17, 0.6828], ["Ba", 0.364, 0.4045, 0.6217], ["O", 0.8558, 0.0645, 0.6791], ["O", 0.6328, 0.4901, 0.6541], ["Ba", 0.5063, 0.4941, 0.8347], ["Ba", 0.4678, 0.8159, 0.7941], ["Ba", 0.9849, 0.5009, 0.673], ["O", 0.6679, 0.851, 0.5877], ["O", 0.7109, 0.3676, 0.9633], ["O", 0.8139, 0.546, 0.7049], ["O", 0.1175, 0.2068, 0.9108], ["O", 0.1757, 0.5821, 0.915], ["O", 0.3526, 0.9646, 0.8174], ["Nb", 0.648, 0.1924, 0.7571], ["Nb", 0.8667, 0.4924, 0.9427], ["Ba", 0.6121, 0.7924, 0.9364], ["O", 0.9608, 0.9809, 0.5865], ["O", 0.7544, 0.368, 0.7724], ["O", 0.4607, 0.1361, 0.7524], ["Nb", 0.6522, 0.1756, 0.6103], ["Ba", 0.1581, 0.7709, 0.8792], ["O", 0.1458, 0.8144, 0.9649], ["O", 0.4538, 0.1156, 0.973], ["O", 0.4859, 0.5246, 0.9612], ["O", 0.1319, 0.4824, 0.7664], ["O", 0.2388, 0.2745, 0.817], ["Nb", 0.8413, 0.9868, 0.6125], ["O", 0.1413, 0.1193, 0.8609], ["O", 0.0049, 0.6749, 0.9246], ["O", 0.6669, 0.087, 0.7833], ["Nb", 0.2841, 0.8176, 0.7263], ["O", 0.0105, 0.4959, 0.9634], ["O", 0.1045, 0.3615, 0.6839], ["O", 0.5456, 0.5221, 0.5877], ["O", 0.3455, 0.6862, 0.587], ["Nb", 0.2128, 0.1285, 0.8948], ["O", 0.1384, 0.3358, 0.5865], ["Ba", 0.2856, 0.4953, 0.7223], ["O", 0.5276, 0.1503, 0.635], ["O", 0.8424, 0.8185, 0.9193], ["O", 0.1355, 0.4914, 0.629], ["Nb", 0.4533, 0.0702, 0.846], ["Nb", 0.8075, 0.8573, 0.8192], ["O", 0.3288, 0.6775, 0.9641], ["O", 0.6452, 0.9584, 0.8982], ["Ba", 0.7976, 0.2753, 0.8195], ["O", 0.2601, 0.3152, 0.7614], ["O", 0.1803, 0.1427, 0.6648], ["O", 0.3165, 0.1802, 0.5901], ["Nb", 0.2031, 0.3921, 0.7869], ["Nb", 0.2138, 0.7125, 0.9409], ["O", 0.413, 0.7802, 0.7416], ["O", 0.387, 0.2707, 0.9046], ["O", 0.6655, 0.9959, 0.6268], ["O", 0.742, 0.1662, 0.7296], ["Ba", 0.8877, 0.0686, 0.7562], ["O", 0.7927, 0.6893, 0.8262], ["O", 0.5264, 0.2516, 0.8345], ["O", 0.4968, 0.6726, 0.8881], ["O", 0.5238, 0.0115, 0.5874], ["O", 0.3582, 0.5461, 0.8023], ["O", 0.8153, 0.3734, 0.9151], ["O", 0.1508, 0.7996, 0.5866], ["Ba", 0.7676, 0.6049, 0.6148], ["O", 0.6931, 0.994, 0.9744], ["O", 0.6209, 0.0691, 0.8513], ["O", 0.9827, 0.1689, 0.6282], ["Ba", 0.2584, 0.0776, 0.7862], ["O", 0.0162, 0.2949, 0.849], ["Nb", 0.0508, 0.167, 0.8315], ["Ba", 0.2372, 0.0108, 0.6266], ["Ba", 0.3285, 0.1622, 0.7114], ["O", 0.7266, 0.8509, 0.7873], ["O", 0.006, 0.2418, 0.7979], ["Ba", 0.522, 0.1419, 0.9243], ["O", 0.0144, 0.5046, 0.5873], ["O", 0.586, 0.2682, 0.6917], ["O", 0.8412, 0.8597, 0.633], ["O", 0.3331, 0.8122, 0.6279], ["O", 0.6659, 0.3166, 0.5874], ["O", 0.1359, 0.9568, 0.915], ["O", 0.3604, 0.9471, 0.6996], ["Ba", 0.9536, 0.5816, 0.7493], ["Nb", 0.9821, 0.8378, 0.9395], ["O", 0.0011, 0.9909, 0.8073], ["Nb", 0.0005, 0.3289, 0.6102], ["Nb", 0.5503, 0.8365, 0.8696], ["O", 0.6141, 0.7917, 0.8378], ["O", 0.8314, 0.3084, 0.6289]]}, "definitions": "The barrier for holes is the channel's valence edge less the insulator's, and that for electrons is the insulator's conduction edge less the channel's. By our own rule, the glass's valence edge passes over one filled level for every 20 anions, which in oxides usually puts it 0.2 to 0.7 eV under the highest, and with nitrogen can put it further. Its conduction edge passes over up to as many empty levels that are spread over fewer than ten atoms.", "run_times": ["r²SCAN and HSE06 on the channel's crystal (4 atoms): 11 s on 16 vCPUs (Intel Xeon).", "melt, quench and vibrations of the glass with PET-MAD, 6 runs (99 atoms): 798 to 854 s each on 4 vCPUs (Intel Xeon).", "r²SCAN relaxation of the glass in the DFT code, 6 runs (99 atoms): 223 to 565 s each on 16 vCPUs (AMD EPYC, Intel Xeon).", "levels of the glass in the DFT code, once with HSE06 and twice with dielectric-dependent PBE0, 6 runs (99 atoms): 381 to 558 s each on 16 vCPUs (AMD EPYC, Intel Xeon).", "melt and quench of the insulator on the channel with PET-MAD, 10 runs (276 atoms): 1,013 to 7,109 s each on 16 vCPUs (AMD EPYC).", "r²SCAN relaxation of the stack in the DFT code, 10 runs (366 atoms): 547 to 914 s each on 16 vCPUs (AMD EPYC)."]}